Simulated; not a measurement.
{"what": "the Hf 4f, Ta 4f, N 1s and O 1s XPS lines at a defect", "defect": "a vacancy of O", "place": "2.0 Å from the electrode's outer plane at interface 2", "stack": "amorphous HfO₂ between TaN(001) electrodes with 4.8 more O per nm²", "series": ["XPS lines: A vacancy of O, in a stack of amorphous HfO₂ between TaN(001) electrodes with 4.8 more O per nm², by its depth", "XPS lines: A vacancy of O at the interface, for amorphous HfO₂ between electrodes, by the electrode"], "model": "The clean cell has 313 atoms and an area of 126 Å², with sides of 11.2 and 11.2 Å. It repeats the electrode and the oxide with no vacuum, so it's a shorted capacitor with two interfaces, whose outer planes of metal are 19.8 Å apart. The electrode is 5 atomic planes of stoichiometric rock-salt TaN(001). It has r²SCAN's lattice. The oxide has 6 O atoms beyond its formula for each interface. So thin a glass lies partly in layers along the electrodes. The learned potential PET-MAD melted the oxide and cooled it over 19 ps to its bulk's density, with springs that kept the electrode whole and the layers from mixing. r²SCAN took the lowest of 3 such stacks, tried 14 local disturbances on it (none of the last round lowered it by over 0.06 eV), and relaxed its atoms and period. It is one model, and a real interface has many structures. A barrier comes from a straight line through the oxide's inner potentials, extended towards the metal, though in a glass they can bend. ", "method": "XPS binding energies by ΔSCF in VASP 6.6.1, with plane waves to 420 eV and PAW potentials, in the meta-GGA r²SCAN, the meta-GGA LAK and the GGA PBEsol, each self-consistent. A binding energy is the total energy with one core electron taken from one atom, less the ground state's, with the atoms held. The valence electrons relax about the hole. The hole is spherical and has no spin, and the other core electrons are frozen, so there are no multiplets, spin–orbit splittings, satellites or widths. The structures were relaxed beforehand in our DFT code's r²SCAN. The runs have the one k-point (¼, ¼, 0), 0.2 eV of Gaussian smearing and no spin. The electron goes to the Fermi level, so the cell stays neutral. The hole's periodic images are removed by this study's own model of a Gaussian charge between grounded plates, with the oxide's calculated optical permittivity. The metal's electrons screen the hole, partly on its own atom, whose gain is counted in the bands within about 1 eV of the Fermi level. Holes are made only in the metal and within about 5.5 Å of it, since in so small a cell a further one and its images can pull the oxide's conduction band down to the Fermi level. The defect has the lowest form that a search found near its site, from starts that were built by rule or proposed by learned potentials. It's named as it was built, and its bonds show what it became. Only a few of the added and near atoms have a hole. Most near ones were picked for a bond to an added atom or for the largest change of their potential in our DFT code, so they aren't typical. The Fermi level sets its charge. Its own images are removed by that model too, with the static permittivity and a charge that is fitted to the far atoms' levels. The PAW files are Hf_sv_GW, N, O and Ta_sv_GW. Where mixing didn't settle, a run went on by direct minimisation, and any error from FEXCP is that first try's.", "known_errors": "Against measurements, this study's HSE06 values (r²SCAN's at metals) were off on average by 0.32 eV (28.4%) in 55 shifts of atoms at interfaces or defects (with the right sign in 50 of the 51 of 0.3 eV or more), 0.33 eV (12.1%) in 16 shifts between layers (with the right sign in 16 of the 16 of 0.3 eV or more) and 0.42 eV (42% of a typical shift of 1 eV) in 38 lines counted from another element's or from a metal's Fermi level. Our marks are 25% with nine right signs in ten for each of the first two groups, and 0.5 eV for the third. By those, the first misses. Without GeO₂'s values, whose miss led us to change Ge's PAW file, the first group was 0.29 eV (26.6%) off, and the first misses. 49 more measured values have no calculated one. A measured peak's assignment to a bonding is itself often inferred, and some were measured on another shell, as Ga's and Ge's 3d. Of the shifts in the first two groups, O's 12 were 0.50 eV (32.1%) off. As a test of the frozen core, HSE06's shifts between gas molecules were set against all-electron ΔSCF in PySCF: Hf 4f was, on average over 3 shifts, 0.29 eV (21%) too large; Ta 4f was, in one shift, 0.02 eV (1%) too small; N 1s was, on average over 5 shifts, 0.07 eV (2%) off; O 1s was, on average over 15 shifts, 0.02 eV (1%) off. The oxide's binding energies include this model's interface dipole, and are probably too high: against 18 measurements, such stacks' barriers for electrons in our DFT code's HSE06 were 0.8 eV off on average (25%) with oxidised interfaces and 1.3 eV (42%) with stoichiometric ones, mostly too low. In r²SCAN, in two stacks on Ru, a 4 × 4 mesh of k-points lowered the metal's line by 0.12 to 0.13 eV, which can be most of a metal atom's shift, and six of the oxide's by up to 0.06 eV (6% of a shift of 1 eV). In four stacks, twice the area moved eight of the oxide's lines by −0.07 to +0.12 eV. It raised most those whose hole draws part of an electron into the oxide, as happens where the barrier is low. ", "notes": ["With the defect, N7 lies 2.7 Å from its own site in the clean stack; N7 has moved onto the site of O308; 4 bonds beyond the defect's own atoms have formed or broken, so the changes include a rearrangement of the stack.", "No value is given where the hole and its periodic images pull an empty level of the oxide down to the Fermi level, and so draw electrons from the metal, which sudden photoemission need not do. That is so in r²SCAN, LAK and PBEsol for Hf223 in the clean stack, Hf252 in the clean stack and Hf275 in the clean stack.", "A hole within 3.5 Å of the metal can take much of an electron from it. Its value is then that of this well-screened state, which lies up to about 1 eV under the poorly screened one, may hold only part of the line's intensity, and doesn't count in a mean line. That is so in r²SCAN, LAK and PBEsol for Hf208 in the clean stack and Hf208 with the defect."], "conventions": "A shift is positive where the binding energy is higher, and counts from a layer's mean line in the clean stack: Hf 4f and O 1s from that of the amorphous HfO₂ and Ta 4f and N 1s from that of the electrode. A mean line is that of the layer's regular inner atoms, with their mean initial state and the mean screening of up to three of them. In the oxide they are those 3 to 5.5 Å from the metal, which screens them more than it would a thick film, and so unevenly that this zero is uncertain by a few tenths of an eV. A shift's initial-state part is that of the core's Kohn–Sham level in the ground state, and its final-state part is the rest, which comes from how the hole is screened. Each binding energy is calculated as a difference from the same line in a gas, and put on an absolute scale by the measured N 1s at 405.56 eV in NH₃ (as given in Huang, J. Chem. Theory Comput., 20, 7990, 2024) and O 1s at 539.9 eV in H₂O (as given in Huang, J. Chem. Theory Comput., 20, 7990, 2024). A shift uses no measured value. Bader charges are our DFT code's, in r²SCAN, without the hole. Atoms keep their numbers in the clean stack. A depth counts from the plane that divides two layers, which an interface's own atoms can lie on either side of. Added atoms follow the last. A change is an atom's binding energy with the defect, less its own in the clean stack. Places in Å count from the defect's centre, with z across the layers.", "mean_lines_of_the_clean_stack": [{"line": "Ta 4f", "layer": "electrode", "inner_atoms": 13, "of_which_a_hole_counts_in_the_mean": 1, "shift_eV": "the zero", "Ta 4f binding energy from the Fermi level, less that of gaseous TaF₅ from the vacuum, eV": {"r²SCAN": -11.86, "LAK": -11.78, "PBEsol": -11.39}, "standard_deviation_of_their_initial_state_shifts_in_PBEsol_eV": 0.17}, {"line": "N 1s", "layer": "electrode", "inner_atoms": 13, "of_which_a_hole_counts_in_the_mean": 1, "shift_eV": "the zero", "N 1s binding energy from the Fermi level, eV": {"r²SCAN": 398.02, "LAK": 397.97, "PBEsol": 398.3}, "standard_deviation_of_their_initial_state_shifts_in_PBEsol_eV": 0.13}, {"line": "Hf 4f", "layer": "amorphous HfO₂", "inner_atoms": 18, "of_which_a_hole_counts_in_the_mean": 0, "shift_eV": "the zero", "standard_deviation_of_their_initial_state_shifts_in_PBEsol_eV": 0.24}, {"line": "O 1s", "layer": "amorphous HfO₂", "inner_atoms": 33, "of_which_a_hole_counts_in_the_mean": 3, "shift_eV": "the zero", "O 1s binding energy from the Fermi level, eV": {"r²SCAN": 531.04, "LAK": 531.08, "PBEsol": 531.12}, "standard_deviation_of_their_initial_state_shifts_in_PBEsol_eV": 0.27, "part of the line that is screening by the other layers, in the continuum model, eV": -0.31}], "the_same_atoms_in_the_clean_stack": [{"atom": "Hf208", "place": "2.5 Å into the amorphous HfO₂ from the electrode's outer plane at interface 2", "bonds_angstrom": {"O177": 2.039, "O289": 2.111, "O160": 2.189, "O210": 2.217, "O308": 2.247, "O248": 2.297, "N7": 2.361, "O205": 2.384}, "bader_charge": 2.7, "Hf 4f binding energy from the Fermi level, less that of gaseous HfF₄ from the vacuum, eV": {"r²SCAN": -8.23, "LAK": -8.06, "PBEsol": -8.25}, "its_gain_of_electrons_with_the_hole_in_r²SCAN": 0.42}, {"atom": "Ta12", "place": "in the electrode's outer plane at interface 2", "bonds_angstrom": {"O308": 2.113, "N7": 2.147, "N8": 2.159, "N18": 2.172, "N30": 2.304, "N2": 2.358}, "bader_charge": 2.0, "Ta 4f shift, eV": {"r²SCAN": 0.01, "LAK": 0.02, "PBEsol": -0.04}, "parts_of_PBEsol's_shift_eV": {"initial_state": -0.11, "final_state": 0.07}, "Ta 4f binding energy from the Fermi level, less that of gaseous TaF₅ from the vacuum, eV": {"r²SCAN": -11.85, "LAK": -11.76, "PBEsol": -11.43}}, {"atom": "N7", "place": "in the electrode's outer plane at interface 2", "bonds_angstrom": {"Ta12": 2.147, "Ta26": 2.159, "Ta19": 2.209, "Ta41": 2.258, "Ta25": 2.3, "Hf208": 2.361}, "bader_charge": -1.79, "N 1s shift, eV": {"r²SCAN": -0.3, "LAK": -0.31, "PBEsol": -0.29}, "parts_of_PBEsol's_shift_eV": {"initial_state": -0.36, "final_state": 0.07}, "N 1s binding energy from the Fermi level, eV": {"r²SCAN": 397.72, "LAK": 397.66, "PBEsol": 398.01}}, {"atom": "O248", "place": "2.0 Å into the amorphous HfO₂ from the electrode's outer plane at interface 2", "bonds_angstrom": {"Hf247": 2.09, "Ta19": 2.105, "Hf208": 2.297, "Hf178": 2.328}, "bader_charge": -1.36, "O 1s shift, eV": {"r²SCAN": 0.03, "LAK": 0.0, "PBEsol": 0.08}, "parts_of_PBEsol's_shift_eV": {"initial_state": 0.27, "final_state": -0.19}, "O 1s binding energy from the Fermi level, eV": {"r²SCAN": 531.07, "LAK": 531.07, "PBEsol": 531.2}, "its_gain_of_electrons_with_the_hole_in_r²SCAN": -0.01}], "with_the_defect": [{"place": "2.0 Å into the amorphous HfO₂ from the electrode's outer plane at interface 2", "new_bonds_angstrom": {"N7–Hf178": 2.19}, "broken_bonds_angstrom": {"N7–Ta19": 3.53, "N7–Ta25": 3.58, "N7–Ta26": 4.59, "N7–Ta41": 4.29}, "atoms_with_a_hole": [{"atom": "Hf208", "which": "2.2 Å from the defect's centre", "place": "2.7 Å into the amorphous HfO₂ from the electrode's outer plane at interface 2", "bonds_angstrom": {"O177": 1.973, "O289": 2.135, "O210": 2.151, "O160": 2.176, "N7": 2.185, "O248": 2.266, "O205": 2.37}, "bader_charge": 2.64, "Hf 4f binding energy from the Fermi level, less that of gaseous HfF₄ from the vacuum, eV": {"r²SCAN": -8.63, "LAK": -8.45, "PBEsol": -8.66}, "its_gain_of_electrons_with_the_hole_in_r²SCAN": 0.39, "change_eV": {"r²SCAN": -0.4, "LAK": -0.39, "PBEsol": -0.4}, "parts_of_PBEsol's_change_eV": {"initial_state": -0.29, "final_state": -0.11}}, {"atom": "Ta12", "which": "1.9 Å from the defect's centre", "place": "in the electrode's outer plane at interface 2", "bonds_angstrom": {"N7": 1.9, "N18": 2.144, "N2": 2.198, "N8": 2.205, "N30": 2.423}, "bader_charge": 1.94, "Ta 4f shift, eV": {"r²SCAN": 0.17, "LAK": 0.21, "PBEsol": 0.05}, "parts_of_PBEsol's_shift_eV": {"initial_state": -0.18, "final_state": 0.23}, "Ta 4f binding energy from the Fermi level, less that of gaseous TaF₅ from the vacuum, eV": {"r²SCAN": -11.69, "LAK": -11.57, "PBEsol": -11.34}, "change_eV": {"r²SCAN": 0.16, "LAK": 0.2, "PBEsol": 0.09}, "parts_of_PBEsol's_change_eV": {"initial_state": -0.07, "final_state": 0.16}}, {"atom": "N7", "which": "0.1 Å from the defect's centre", "place": "1.9 Å into the amorphous HfO₂ from the electrode's outer plane at interface 2", "bonds_angstrom": {"Ta12": 1.9, "Hf208": 2.185, "Hf178": 2.19}, "bond_angles_degrees": [102, 103, 120], "bader_charge": -1.64, "N 1s shift, eV": {"r²SCAN": -1.71, "LAK": -1.72, "PBEsol": -1.74}, "parts_of_PBEsol's_shift_eV": {"initial_state": -1.81, "final_state": 0.07}, "N 1s binding energy from the Fermi level, eV": {"r²SCAN": 396.32, "LAK": 396.25, "PBEsol": 396.56}, "its_gain_of_electrons_with_the_hole_in_r²SCAN": 0.0, "change_eV": {"r²SCAN": -1.4, "LAK": -1.41, "PBEsol": -1.45}, "parts_of_PBEsol's_change_eV": {"initial_state": -1.45, "final_state": 0.0}}, {"atom": "O248", "which": "2.6 Å from the defect's centre", "place": "2.0 Å into the amorphous HfO₂ from the electrode's outer plane at interface 2", "bonds_angstrom": {"Ta19": 2.099, "Hf247": 2.119, "Hf208": 2.266, "Hf178": 2.344}, "bader_charge": -1.37, "O 1s shift, eV": {"r²SCAN": 0.05, "LAK": 0.01, "PBEsol": 0.08}, "parts_of_PBEsol's_shift_eV": {"initial_state": 0.35, "final_state": -0.27}, "O 1s binding energy from the Fermi level, eV": {"r²SCAN": 531.09, "LAK": 531.09, "PBEsol": 531.21}, "its_gain_of_electrons_with_the_hole_in_r²SCAN": -0.01, "change_eV": {"r²SCAN": 0.02, "LAK": 0.02, "PBEsol": 0.01}, "parts_of_PBEsol's_change_eV": {"initial_state": 0.08, "final_state": -0.07}}], "near_atoms_angstrom": {"N7": [0.12, 0.01, 0.03], "Ta12": [0.18, 0.4, 1.89], "Hf178": [-2.02, 0.16, -0.41], "Hf208": [0.64, -1.99, -0.68], "O248": [-1.52, -2.1, -0.02], "N8": [-1.98, -0.06, 1.81], "O137": [-1.33, 1.5, -1.82], "O289": [2.47, -1.21, 0.08], "O210": [1.42, -0.77, -2.27], "O278": [1.29, 1.94, -1.75], "O261": [-1.8, -0.87, -2.26], "Hf252": [0.03, 0.59, -2.97], "Hf283": [2.78, 0.58, -1.11], "N18": [2.27, 0.77, 2.13], "O312": [-2.61, 2.05, 0.17], "N2": [-0.41, 2.49, 2.23], "Ta19": [-1.72, -2.21, 2.07]}, "PBEsol's initial-state changes of the near atoms' lines, with no hole, eV": {"N7 1s": -1.45, "Ta12 4f": -0.07, "Hf178 4f": -0.05, "Hf208 4f": -0.29, "O248 1s": 0.08, "N8 1s": 0.01, "O137 1s": 0.04, "O289 1s": 0.26, "O210 1s": 0.16, "O278 1s": 0.04, "O261 1s": 0.08, "Hf252 4f": 0.04, "Hf283 4f": 0.17, "N18 1s": 0.16, "O312 1s": -0.05, "N2 1s": 0.12, "Ta19 4f": -0.05}}], "agreement_of_the_functionals_on_the_changes": {"margin": 0.1, "all methods": {"on_each_atom's_sign": {"agree": 2, "disagree": 0, "too_close_to_tell": 2}, "on_each_pair's_order": {"agree": 5, "disagree": 0, "too_close_to_tell": 1}}, "LAK against r²SCAN": {"on_each_atom's_sign": {"agree": 3, "disagree": 0, "too_close_to_tell": 1}, "on_each_pair's_order": {"agree": 6, "disagree": 0}, "mean_difference": 0.01, "mean_absolute_difference_as_percent_of_the_mean_size": 3.0, "mean_absolute_difference_in_changes_between_atoms_as_percent_of_their_mean_size": 3.1}, "PBEsol against r²SCAN": {"on_each_atom's_sign": {"agree": 2, "disagree": 0, "too_close_to_tell": 2}, "on_each_pair's_order": {"agree": 5, "disagree": 0, "too_close_to_tell": 1}, "mean_difference": -0.0325, "mean_absolute_difference_as_percent_of_the_mean_size": 6.6, "mean_absolute_difference_in_changes_between_atoms_as_percent_of_their_mean_size": 4.9}}, "median minutes for one hole on 32 CPUs, with each functional starting from the last one's orbitals": {"PBEsol": 14.4, "r²SCAN": 11.5, "LAK": 13.9}, "run_times": ["single points of the ground state in VASP, in PBEsol, then r²SCAN, then LAK, 2 runs (312 to 313 atoms): 1,618 to 2,441 s each on 32 vCPUs (AMD EPYC, Intel Xeon).", "single points with a core hole in VASP, in PBEsol, then r²SCAN, then LAK, 16 runs (312 to 313 atoms): 1,181 to 5,182 s each on 32 vCPUs (AMD EPYC, Intel Xeon)."]}